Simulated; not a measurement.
{"formula": "ZrPd4Zn2Ga", "space_group": "P4/mmm", "property": "orbital make-up of the electronic states", "method": {"name": "r²SCAN, with Löwdin's projections of the states", "program": "our DFT code", "known_error": "In our tests on 61 crystals, our DFT code and VASP agreed within 0.05 eV on a centre and 1 point on a share nine times in ten, but another choice of orbitals often changes a share by 10 to 60% of itself, and typically moves a centre by 0.1 eV, or by 0.3 for an early metal's d and 0.7 for a metal's p."}, "notes": ["Our DFT code projects the states on free atoms' orbitals, made orthogonal by Löwdin's method, and our own script averages over energy, so counts and shares are approximate.", "A shell's centre is the mean energy of the middle 80% of its filled states, over all its element's atoms, and its marks are the means around their 10% and 90% points. Its count includes its share of the bonds, so a formally empty shell has one too.", "In our tests against measurement (in arXiv:1505.05245 and arXiv:2007.11150), r²SCAN put the d states of Zn and Cd 1.6 to 3.2 eV too high.", "Energies are from the Fermi level, and states are counted down to −12 eV, or −17 for Zr 4d, Zn 3d, Ga 4s and Ga 4p. A shell may have gaps between its marks, so its centre is a mean and needn't be a level. Weight in a distant band can pull a mark far out, and the centre too.", "Densities of states are of both spins, and are converged to about 5%, except beside narrow peaks and in dips. Those at the Fermi level are averaged over about 0.1 eV, so beside a steep edge they take in its tail.", "The rest of the states lies in shells that aren't named, such as most elements' outer s, or in no orbital, as between the atoms. Most metals' empty p shells aren't projected on, so their neighbours' counts and shares take in part of that weight."], "values": {"filled_shells": {"Zr 4d": {"electrons_per_atom": 3.0, "centre_eV": -3.06, "lower_mark_eV": -5.9, "upper_mark_eV": -0.3}, "Pd 4d": {"electrons_per_atom": 9.3, "centre_eV": -3.72, "lower_mark_eV": -5.4, "upper_mark_eV": -2.3}, "Zn 3d": {"electrons_per_atom": 10.0, "centre_eV": -7.57, "lower_mark_eV": -7.8, "upper_mark_eV": -6.9}, "Ga 4s": {"electrons_per_atom": 1.2, "centre_eV": -7.44, "lower_mark_eV": -9.2, "upper_mark_eV": -2.4}, "Ga 4p": {"electrons_per_atom": 2.6, "centre_eV": -3.8, "lower_mark_eV": -7.0, "upper_mark_eV": -0.6}}, "states_at_the_fermi_level_per_eV_per_atom": 0.45, "mean_states_per_eV_per_atom_in_ranges_from_the_fermi_level": {"−1.5 to 0 eV": 0.37, "−0.3 to 0 eV": 0.47, "0 to 0.3 eV": 0.39, "0 to 1.5 eV": 0.46}, "shares_at_the_fermi_level_percent": {"Zr 4d": 31, "Pd 4d": 25, "Ga 4p": 10, "Ga 4s": 3, "the rest": 31}, "states_at_the_fermi_level_per_eV_per_atom_of_its_element": {"Zr 4d": 1.1, "Pd 4d": 0.22, "Zn 3d": 0.009, "Ga 4s": 0.094, "Ga 4p": 0.37}}, "structure": {"cell": {"a": 4.487, "c": 6.062}, "sites": [["Zr", "1a", 0, 0, 0], ["Pd", "4i", 0, 0.5, 0.2653], ["Zn", "1b", 0, 0, 0.5], ["Zn", "1c", 0.5, 0.5, 0], ["Ga", "1d", 0.5, 0.5, 0.5]], "relaxed_in": "r²SCAN", "starting_structure": "a calculated one from the Open Quantum Materials Database"}, "ground_state": {"method": "r²SCAN", "program": "our DFT code", "energy_above_hull_meV_per_atom": 86, "magnetic_order": "none"}, "notes_on_the_results": {"notes": ["Within 1.5 eV of the Fermi level the density of states, per eV and atom and averaged over about 0.1 eV, is highest (0.57) at +1.20 eV. Within 1.5 eV of the Fermi level it is lowest (0.17) at −1.45 eV."]}, "run_times": {"this_property": ["Our DFT code, r²SCAN single point with density of states (8 atoms, 384 k-points, 2,475-point k-mesh for the density of states): 11 s on 16 vCPUs (AMD EPYC)."]}}